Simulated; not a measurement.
{"molecule": "Hf(OMe)", "what": "How methoxohafnium ionises, takes up an electron and breaks into ions, in the gas", "formula": "CH3HfO", "ligands": {"OMe": "methoxo"}, "about": "Each species is calculated as one molecule in vacuum, in its lowest form found. Molecules are chosen to fill series, and some have never been made.", "series": ["The ions of M(OMe), in the gas", "The ions of HfX, in the gas", "The ions of HfCpₙ(OMe), in the gas", "The ions of Hf(MeCp)ₙ(OMe), in the gas", "The ions of HfClₙ(OMe), in the gas", "The ions of Hf(NMe2)ₙ(OMe), in the gas", "The ions of Hf(OMe)ₙ, in the gas", "Ions by the loss of OMe from M(OMe), in the gas", "Ions by the loss of X from HfX, in the gas", "Ions by the loss of OMe from HfCpₙ(OMe), in the gas", "Ions by the loss of OMe from Hf(MeCp)ₙ(OMe), in the gas", "Ions by the loss of OMe from HfClₙ(OMe), in the gas", "Ions by the loss of OMe from Hf(NMe2)ₙ(OMe), in the gas", "Ions by the loss of OMe from Hf(OMe)ₙ, in the gas"], "method": {"program": "PySCF 2.15.1, with density fitting. Our own code converges most of its orbitals, by direct minimisation, moves the atoms, and does some of its sums in a faster order.", "structures": "Relaxed in ωB97X-D3(BJ) and def2-TZVP (def2-SVP on C and H past 12 atoms), with core potentials beyond Kr, and with diffuse s and p functions for an anion. Differences of its forces gave the harmonic vibrations. Hirshfeld's charges and spins rest on spherical, spin-restricted Hartree–Fock atoms in their ground configurations, with fractional fillings.", "search": "A neutral's shapes, conformers and spins were searched with the learned potential OrbMol-v2, and then with DFT. Each ion was relaxed in its likely spins, first in def2-SVP, from the neutral's structure, from forms that the potential proposed and, with up to 8 atoms, from stretched and bent ones. It's the lowest form that any start reached, even if its bonds changed. Other isomers weren't searched for, and may lie lower.", "energies": "Differences of single points on those structures, with all electrons and scalar relativity (X2C), in x2c-TZVPPall with diffuse s, p and d functions (on H, x2c-TZVPall with a diffuse s). Each electronic state is the lowest found in ωB97X-D3(BJ), and the other methods start from it. Open shells are unrestricted, and so is a singlet where that was found to lower it. The main method is ωB97M-V, whose VV10 term is added after convergence, and B2GP-PLYP is a double hybrid. Each species has the spin that is lowest in ωB97M-V, unless all three other functionals put another lower. PBE0, and r²SCAN more so, tend to spread a hole or an extra electron too widely, which makes such ions too stable. An anion counts only if it holds its electron, in ωB97M-V and at its own structure, since the energy of one that doesn't depends on the basis.", "CCSD(T)": "On BHandHLYP's determinant of the same state, in x2c-QZVPPall with diffuse s to f functions (on H, x2c-TZVPPall with diffuse s and p). The empty orbitals are cut to the natural ones with fillings over about 10⁻⁴, and MP2 adds the rest. The valence is correlated, with the outer core of groups 1 to 12 and the filled d shell of groups 13 and 14. It isn't extrapolated to a complete basis.", "shared_terms": "Every method's value includes the same spin–orbit shift, from two-component X2C with Boettger's screening, in a split-valence basis, with 30% exact and 70% non-collinear Slater exchange, whose spin part is scaled where a transition metal's spin would otherwise change. In tests that scaling itself lowered a state by up to 0.14 eV (2% of an ionisation energy), and which states had it isn't recorded. The shift can also miss much of a degenerate level's lowering, which matters most in small radicals of heavy metals. Adiabatic values and thresholds are for 0 K, with the same unscaled zero-point energies. Vertical ones have none. An affinity is positive where the anion lies below the neutral.", "neutrals_whose_search_was_refined_in_PBE0-D3(BJ)_in_dft": ["OCH3"]}, "checks_against_measurements": ["On 24 measured vertical ionisation energies of transition metals' compounds (d⁰ and d¹⁰ halides and oxides, metallocenes and two carbonyls), ωB97M-V is off by a mean of 0.22 eV (2.3%), which passes the limit of 5% that was set beforehand, as do its trends. It had no case like this one, so this counts as unchecked.", "On 23 measured adiabatic ionisation energies of transition metals' compounds (small oxides, carbonyls, Cp compounds and three monofluorides), ωB97M-V is off by a mean of 0.22 eV (2.9%), which passes the limit of 5% that was set beforehand, as do its trends. It had no case like this one, so this counts as unchecked.", "On 16 measured thresholds of dissociative ionisation (of halomethanes, three hydrides and three carbonyls), ωB97M-V is off by a mean of 0.25 eV (2.1%), which passes the limit of 3% that was set beforehand, as do its trends. It had no case like this one, so this counts as unchecked.", "Vertical affinities and the other thresholds have no check of their own."], "check_of_the_search": "120 of these molecules, of up to 25 atoms, were drawn at random and calculated again from other starts, with twice the search. Of 63 main-group ones, 59 kept their ionisation energies and adiabatic affinity within 0.05 eV (about 0.5% of an ionisation energy), and in 1 a value changed by over 0.2 eV or only one search found the ion. Of 57 with a transition metal, 54 kept their ionisation energies and adiabatic affinity within 0.05 eV (about 0.5% of an ionisation energy), and in none a value changed by over 0.2 eV or only one search found the ion.", "check_in_a_second_code": "Psi4 1.11 repeated ωB97M-V's single points for 56 small molecules drawn at random, from its own first guess and with no search for the electronic state. Of 99 adiabatic ionisation energies and affinities, 88 agree within 0.02 eV (about 0.2% of an ionisation energy, or 1% of an affinity), and 9 differ by over 0.1 eV. In 8 of those Psi4's total energies are the higher, as they would be if it stopped in a higher state. The median difference is 0.3 meV. ", "doubts": ["One determinant may give only part of the spin–orbit lowering of the free Hf, so thresholds that produce it may be too high.", "One determinant may give only part of the spin–orbit lowering of the free Hf⁺, so thresholds that produce it may be too high.", "Some of these results are doubtful; see the notes after them."], "ionisation": {"vertical_ionisation_energy": {"eV": {"ωB97M-V": 6.27, "PBE0-D3(BJ)": 6.27, "r²SCAN-D4": 6.22, "B2GP-PLYP-D3(BJ)": 6.24, "CCSD(T)": 6.29}, "agreement": "They agree on its sign, and span 0.07 eV (1% of ωB97M-V's).", "of_which_eV": {"spin–orbit": 0.09}}, "adiabatic_ionisation_energy": {"eV": {"ωB97M-V": 6.11, "PBE0-D3(BJ)": 6.13, "r²SCAN-D4": 6.1, "B2GP-PLYP-D3(BJ)": 6.03, "CCSD(T)": 6.15}, "agreement": "They agree on its sign, and span 0.12 eV (2% of ωB97M-V's).", "of_which_eV": {"zero-point": 0.02, "spin–orbit": 0.09}}, "the_ion's_relaxation_from_the_neutral's_structure_in_ωB97M-V_eV": -0.17, "the_orbital_that_is_emptied_in_ωB97M-V": {"percent_on": {"Hf 5d": 90, "beyond the free atoms' filled and partly filled shells": 10}, "rms_radius_Å": 1.4, "note": "One of the two states is a broken-symmetry singlet, which can make this orbital too local.", "without_that_electron_it_is_a": "singlet"}}, "attachment": {"notes": ["At the neutral's structure, Hf(OMe)⁻ isn't bound in these calculations, so no vertical affinity is given.", "The lowest form found of Hf(OMe)⁻ doesn't hold its electron in ωB97M-V."]}, "breaking": {"a_threshold_is": "The least energy that an electron has to bring, for two parts at rest in their lowest forms. An ion can appear later than that, since no barrier or rate of breaking is calculated, and attachment happens only at the molecule's resonances, which aren't calculated either. A negative threshold means that the step gives out energy. To break a bond into neutrals or an ion pair, an electron usually has to excite the molecule first, which can take several eV more than the energy given. Only the breaks that are listed were calculated, and another, such as one within a ligand or the loss of H2 or HX, may need less.", "breaks": [{"parts": [{"species": "Hf", "name": "hafnium atom", "spins": {"Hf": "triplet", "Hf⁺": "doublet"}, "in_ωB97M-V_eV": {"adiabatic ionisation energy": 6.46}, "notes": ["No form of Hf⁻ was found that holds its electron and lies less than 1 eV above Hf, in ωB97X-D3(BJ) and without zero-point energy."]}, {"species": "OCH3", "name": "methoxy radical", "spins": {"OCH3": "doublet", "OCH3⁺": "singlet", "OCH3⁻": "singlet"}, "in_ωB97M-V_eV": {"adiabatic ionisation energy, to OCH3⁺ (rearranged)": 7.17, "adiabatic electron affinity": 1.46}, "notes": ["OCH3⁺ has 1 stretched or broken C–H bond (1.89 Å) and 1 new O–H contact at a bonding distance (0.98 Å).", "In the search's def2-SVP, the lowest form with the neutral's bonds is a triplet 3.5 eV higher, which may not be a minimum."]}], "thresholds": [{"bond dissociation energy at 0 K": "Hf(OMe) → Hf + OCH3", "eV": {"ωB97M-V": 5.15, "PBE0-D3(BJ)": 5.08, "r²SCAN-D4": 5.12, "B2GP-PLYP-D3(BJ)": 5.3, "CCSD(T)": 5.33}, "agreement": "They agree on its sign, and span 0.25 eV (5% of ωB97M-V's).", "of_which_eV": {"zero-point": -0.12, "spin–orbit": 0.0}}, {"dissociative ionisation": "e⁻ + Hf(OMe) → Hf⁺ + OCH3 + 2 e⁻", "eV": {"ωB97M-V": 11.6, "PBE0-D3(BJ)": 11.65, "r²SCAN-D4": 11.66, "B2GP-PLYP-D3(BJ)": 11.8, "CCSD(T)": 11.76}, "agreement": "They agree on its sign, and span 0.20 eV (2% of ωB97M-V's).", "of_which_eV": {"zero-point": -0.12, "spin–orbit": -0.18}, "dissociation_energy_of_Hf(OMe)⁺_into_these_in_ωB97M-V_eV": 5.5}, {"dissociative ionisation": "e⁻ + Hf(OMe) → Hf + OCH3⁺ (rearranged) + 2 e⁻", "eV": {"ωB97M-V": 12.32, "PBE0-D3(BJ)": 12.44, "r²SCAN-D4": 12.56, "B2GP-PLYP-D3(BJ)": 12.48, "CCSD(T)": 12.47}, "agreement": "They agree on its sign, and span 0.24 eV (2% of ωB97M-V's).", "of_which_eV": {"zero-point": -0.01, "spin–orbit": 0.0}, "dissociation_energy_of_Hf(OMe)⁺_into_these_in_ωB97M-V_eV": 6.21}, {"dissociative attachment": "e⁻ + Hf(OMe) → Hf + OCH3⁻", "eV": {"ωB97M-V": 3.69, "PBE0-D3(BJ)": 3.7, "r²SCAN-D4": 3.73, "B2GP-PLYP-D3(BJ)": 3.8, "CCSD(T)": 3.79}, "agreement": "They agree on its sign, and span 0.11 eV (3% of ωB97M-V's).", "of_which_eV": {"zero-point": -0.15, "spin–orbit": 0.0}}, {"ion pair": "e⁻ + Hf(OMe) → Hf⁺ + OCH3⁻ + e⁻", "eV": {"ωB97M-V": 10.14, "PBE0-D3(BJ)": 10.28, "r²SCAN-D4": 10.28, "B2GP-PLYP-D3(BJ)": 10.3, "CCSD(T)": 10.22}, "agreement": "They agree on its sign, and span 0.16 eV (2% of ωB97M-V's).", "of_which_eV": {"zero-point": -0.15, "spin–orbit": -0.18}}]}], "notes": ["In ωB97M-V the lowest dissociative ionisation here is e⁻ + Hf(OMe) → Hf⁺ + OCH3 + 2 e⁻, at 11.60 eV. It's the lowest in the other methods too."]}, "structures": [{"species": "Hf(OMe)", "spin": "doublet", "⟨S²⟩_in_ωB97M-V": 0.76, "spins_relaxed": ["doublet", "quartet"], "starts_relaxed": {"by the learned potential": 50, "by DFT": 10}, "in_ωB97X-D3(BJ)": {"parts": [{"part": "Hf", "count": 1, "Hirshfeld_charge_e": 0.17, "Hirshfeld_spin": 1.0}, {"part": "OMe", "count": 1, "distances_Å": {"Hf–O": 1.874}, "Hirshfeld_charge_e": -0.17, "Hirshfeld_spin": 0.0}], "zero_point_energy_eV": 1.124, "harmonic_wavenumbers_cm⁻¹": "112 116 502 1186 1186 1232 1488 1505 1505 3049 3126 3126", "atoms_Å": "Hf 0.000 0.000 0.000; C -0.451 3.038 -1.144; O -0.259 1.738 -0.653; H -1.324 3.061 -1.802; H -0.613 3.730 -0.313; H 0.429 3.357 -1.708"}}, {"species": "Hf(OMe)⁺", "spin": "singlet", "⟨S²⟩_in_ωB97M-V": 0.1, "spins_relaxed": ["singlet", "triplet"], "electronic_energies_of_other_low_spins_over_this_one_eV": {"triplet": {"ωB97M-V": 0.63, "PBE0-D3(BJ)": 0.32, "r²SCAN-D4": 0.22, "B2GP-PLYP-D3(BJ)": 0.54}}, "starts_relaxed": {"by the learned potential": 28, "by DFT": 6}, "in_ωB97X-D3(BJ)": {"parts": [{"part": "Hf", "count": 1, "Hirshfeld_charge_e": 0.97, "Hirshfeld_spin": 0.0}, {"part": "OMe", "count": 1, "distances_Å": {"Hf–O": 1.794}, "Hirshfeld_charge_e": 0.03, "Hirshfeld_spin": 0.0}], "zero_point_energy_eV": 1.141, "harmonic_wavenumbers_cm⁻¹": "171 179 554 1175 1176 1176 1486 1490 1491 3097 3204 3204", "atoms_Å": "Hf 0.000 0.000 0.000; C 2.161 -0.474 -2.358; O 1.198 -0.266 -1.309; H 2.034 0.320 -3.092; H 3.154 -0.439 -1.913; H 1.967 -1.449 -2.802"}}], "notes_on_the_results": {"doubts": ["In the reference determinant of CCSD(T), Hf(OMe)⁺ is a mixture of spins (⟨S²⟩ is 0.44, against 0.00 for a pure singlet), which makes CCSD(T) less sure.", "In ωB97M-V, Hf⁺ is a mixture of spins (⟨S²⟩ is 0.91, against 0.75 for a pure doublet), and no energy is corrected for that.", "In ωB97M-V, Hf(OMe)⁺ at the neutral's structure is a mixture of spins (⟨S²⟩ is 0.19, against 0.00 for a pure singlet), and no energy is corrected for that."]}, "run_times": ["search over shapes, conformers and spins, with the learned potential OrbMol-v2 (6 atoms): 17 s on 4 vCPUs (AMD EPYC).", "ωB97X-D3(BJ) relaxations of a neutral species, with its vibrations, and its single points in four functionals and with spin–orbit coupling, and its ions at that structure, its Hartree–Fock orbitals and its dipole in small fields, in PySCF, 3 runs (1 to 6 atoms): 64 to 995 s each on 4 vCPUs (AMD EPYC).", "CCSD(T) in a quadruple-zeta basis, in PySCF, 2 runs (6 atoms): 236 to 379 s each on 8 vCPUs (AMD EPYC, Intel Xeon).", "search over the ions' shapes, conformers and spins, with the learned potential OrbMol-v2, 2 runs (5 to 6 atoms): 34 to 36 s each on 4 vCPUs (AMD EPYC).", "ωB97X-D3(BJ) relaxations of a cation, with its vibrations, and its single points in four functionals and with spin–orbit coupling, in PySCF, 3 runs (1 to 6 atoms): 71 to 472 s each on 4 vCPUs (AMD EPYC).", "ωB97X-D3(BJ) relaxations of an anion, in PySCF, 2 runs (1 to 6 atoms): 20 to 1,267 s each on 4 vCPUs (AMD EPYC).", "CCSD(T) in a quadruple-zeta basis, in PySCF, 5 runs (1 to 5 atoms): 11 to 58 s each on 4 vCPUs (AMD EPYC).", "ωB97X-D3(BJ) relaxations of an anion, with its vibrations, and its single points in four functionals and with spin–orbit coupling, in PySCF (5 atoms): 70 s on 4 vCPUs (AMD EPYC).", "a repeat of two charges' ωB97M-V single points, for the orbital between them, in PySCF (6 atoms): 60 s on 4 vCPUs (AMD EPYC)."]}